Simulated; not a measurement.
{"formula": "SrYAuSi3", "space_group": "Fmmm", "property": "Bader charges", "method": {"name": "r²SCAN, with Bader's analysis of the density", "program": "our DFT code", "known_error": "In our tests on over 100 crystals, our DFT code's and VASP's mean charges of an element differed by 0.01 e in the median, and by about 0.3 e at most, in perchlorates, where our DFT code's match a calculation with all the electrons."}, "notes": ["A Bader charge is not an oxidation state: in a salt it's usually smaller, and in an alloy it also counts how the atoms share the space.", "Our own script averages the atoms' charges, and gives any maximum of the density on a bond between two like atoms of a non-metal or metalloid to those atoms.", "Electrons between the atoms, as in an electride, count as an atom's unless the density has a maximum there.", "The values leave out spin–orbit coupling."], "values": {"mean_charges_e": {"Sr": 1.35, "Y": 1.75, "Au": -1.71, "Si": -0.46}, "mean_basin_volumes_Å3": {"Sr": 17.9, "Y": 16.9, "Au": 29.0, "Si": 21.9}}, "structure": {"cell": {"a": 8.254, "b": 8.782, "c": 14.291}, "sites": [["Sr", "8h", 0, 0.2493, 0], ["Y", "8f", 0.25, 0.25, 0.25], ["Au", "8i", 0, 0, 0.3311], ["Si", "8i", 0, 0, 0.1651], ["Si", "16n", 0.2464, 0, 0.0843]], "relaxed_in": "r²SCAN", "starting_structure": "a calculated one from the Open Quantum Materials Database"}, "ground_state": {"method": "r²SCAN", "program": "our DFT code", "energy_above_hull_meV_per_atom": 50, "magnetic_order": "none"}, "run_times": {"this_property": ["Our DFT code, r²SCAN single point with Bader charges (12 atoms, 360 k-points): 23 s on 16 vCPUs (Intel Xeon)."]}}